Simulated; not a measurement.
{"formula": "PbZnBr4", "space_group": "I4_1/amd", "property": "refractive index and optical absorption", "method": {"name": "r²SCAN with spin–orbit coupling, by independent particles, with the shift that would give HSE06's gap without the coupling, and without excitons, local fields or phonons", "program": "dft", "known_error": "In our tests it missed 15 measured gaps of compounds of Tl, Pb or Bi by 0.4 eV on average, mostly too low, and eight refractive indices were 4% too high."}, "notes": ["Each transition is smeared by 0.1 eV, which limits how well an onset is placed.", "In our tests on five halides of Tl or Pb, HSE06's gap with the coupling was 0.4 to 1.0 eV narrower than the measured one.", "The remaining notes are on the crystal's structure and ground state.", "Without spin–orbit coupling, the gap in r²SCAN+rVV10 of a halide of Tl or Pb is typically about 10% too narrow.", "With spin–orbit coupling a gap in r²SCAN+rVV10 is usually too narrow, so it needn't be nearer the real one than the gap without."], "structure": {"origin_choice": 2, "cell": {"a": 9.642, "c": 8.519}, "sites": [["Pb", "4a", 0, 0.75, 0.125], ["Zn", "4b", 0, 0.25, 0.375], ["Br", "16h", 0, 0.0635, 0.1895]], "relaxed_in": "r²SCAN+rVV10", "starting_structure": "a calculated one from the Alexandria database"}, "values": {"refractive_index_at_long_wavelengths": 2.12, "electronic_permittivity": 4.48, "refractive_index_at_589_nm": 2.24, "refractive_index_at_589_nm_by_polarisation": {"across c": 2.25, "along c": 2.23}, "birefringence_at_long_wavelengths": 0.002, "birefringence_at_589_nm": 0.018, "abbe_number": 11, "onset_of_direct_absorption_at_1_per_μm_eV": 3.47, "onset_above_band_gap_eV": 0.01, "onset_of_direct_absorption_at_10_per_μm_eV": 3.58, "direct_absorption_at_589_nm_per_μm": 0, "efficiency_of_an_ideal_solar_cell_0.5_μm_thick_by_direct_absorption_percent": 1.4}, "ground_state": {"method": "r²SCAN+rVV10", "program": "dft", "energy_above_hull_meV_per_atom": 58, "magnetic_order": "none"}, "notes_on_the_results": {"notes": ["Every transition is moved up by 0.49 eV, which without the coupling would make the least direct gap 4.24 eV, as in HSE06. The coupling narrows r²SCAN's least direct gap by 0.77 eV, to 2.98 eV, which the shift makes 3.47 eV. It narrows r²SCAN's band gap by 0.76 eV, and the same change turns the 4.23 eV in HSE06 into 3.46 eV.", "Up to 10 eV, the mean ε₂, smoothed by 0.1 eV, has peaks of 6.3 at 4.0 eV, 4.7 at 5.6 eV and 3.5 at 8.8 eV.", "Without the coupling, by the same functional and shift, absorption would reach 1 per μm at 4.24 eV, which is 0.01 eV above its band gap of 4.23 eV; the index at 589 nm would be 2.16; the Abbe number would be 15.4; a film's efficiency would be 0.0%."]}, "run_times": {"this_property": ["r²SCAN single point, 2 runs (12 atoms): 4 s (3×3×3 k-mesh) and 7 s (5×5×5 k-mesh) on 4 vCPUs (Intel Xeon).", "r²SCAN single point with band energies, 3 runs (12 atoms, 3×3×3 k-mesh): from 10 s (bands at 28 k-points) to 11 s (bands at 31 k-points) on 4 vCPUs (Intel Xeon), summing to 32 s.", "r²SCAN single point with band energies (12 atoms, 3×3×3 k-mesh, bands at 56 k-points): 13 s on 16 vCPUs (Intel Xeon).", "HSE06 single point with band energies (12 atoms, 3×3×3 k-mesh, bands at 10 k-points): 32 s on 16 vCPUs (Intel Xeon).", "r²SCAN+SOC single point with band energies (12 atoms, 3×3×3 k-mesh, with a search for the band edges over many further k-points): 18 s on 16 vCPUs (Intel Xeon).", "r²SCAN+SOC single point with independent-particle optics (12 atoms, 45 k-points, 2,880-point k-mesh for the optics, 246 bands): 15 min on 16 vCPUs (Intel Xeon).", "r²SCAN single point with independent-particle optics (12 atoms, 45 k-points, 2,880-point k-mesh for the optics, 123 bands): 92 s on 16 vCPUs (Intel Xeon).", "r²SCAN single point with independent-particle optics (12 atoms, 45 k-points, 123 bands, k·p interpolation between the k-points): 40 s on 4 vCPUs (Intel Xeon).", "Together these used 4.8 vCPU-hours."]}}